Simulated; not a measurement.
{"formula": "Hf3FeZn2", "space_group": "Cmmm", "property": "electric field gradients and quadrupole couplings", "method": {"name": "r²SCAN", "program": "dft", "known_error": "In our tests on 74 crystals, none a known magnet or with a U, 83 quadrupole couplings lay typically 10% from the measured ones, but small ones can be far off, and in four salts with nearly degenerate d orbitals Fe's Mössbauer splittings were mostly 1.6 to 3 times too large."}, "notes": ["The gradients are for atoms at rest. Vzz is the tensor's principal value of largest size. A coupling is the size of eQVzz/h, for the isotope's tabulated quadrupole moment Q (Stone, IAEA, INDC(NDS)-0833, 2021). A site's number counts its element's sites in the structure's order.", "Spin–orbit coupling is left out, which can move the gradients at and beside Hf. In our tests it moved some heavy elements' by next to nothing, and Bi's in Bi₂Se₃ by over half.", "The gradients are those of the magnetic state, whose order, uneven filling of the orbitals or slight distortion can give a site a gradient or an asymmetry that the structure's symmetry forbids. Where it makes a site's atoms differ, the largest is given. An NQR line leaves out the hyperfine field of that order, which would split it.", "The remaining notes are on the crystal's structure and ground state.", "r²SCAN puts the magnetic metals Cr, Fe and Co too low in energy beside many of their compounds, so one that has been made can seem unstable, most of all where that element is among its competing phases.", "r²SCAN can give a metal moments that are too large, or that the real one lacks, and can choose the wrong order."], "caution": "Some of these results are doubtful; see the notes after them.", "values": {"sites": {"Hf1": {"Vzz_1e21_V_per_m2": 8.15, "asymmetry": 0.6, "isotope": "177Hf", "quadrupole_coupling_size_MHz": 664, "highest_NQR_line_MHz": 137}, "Hf2": {"Vzz_1e21_V_per_m2": -5.9, "asymmetry": 0.71, "isotope": "177Hf", "quadrupole_coupling_size_MHz": 481, "highest_NQR_line_MHz": 97.6}, "Fe": {"Vzz_1e21_V_per_m2": -0.57, "asymmetry": 0.25}, "Zn1": {"Vzz_1e21_V_per_m2": -0.5, "asymmetry": 0.69, "Vzz_axis": "along b", "isotope": "67Zn", "quadrupole_coupling_size_MHz": 1.48, "highest_NQR_line_MHz": 0.412}, "Zn2": {"Vzz_1e21_V_per_m2": -0.98, "asymmetry": 0.26, "Vzz_axis": "along a", "isotope": "67Zn", "quadrupole_coupling_size_MHz": 2.89, "highest_NQR_line_MHz": 0.854}, "Zn3": {"Vzz_1e21_V_per_m2": -0.74, "asymmetry": 0.67, "Vzz_axis": "along b", "isotope": "67Zn", "quadrupole_coupling_size_MHz": 2.2, "highest_NQR_line_MHz": 0.614}}}, "structure": {"cell": {"a": 4.602, "b": 13.776, "c": 6.501}, "sites": [["Hf", "4k", 0, 0, 0.2439], ["Hf", "8n", 0, 0.3293, 0.2392], ["Fe", "4i", 0, 0.1625, 0], ["Zn", "2b", 0.5, 0, 0], ["Zn", "2c", 0.5, 0, 0.5], ["Zn", "4j", 0, 0.1642, 0.5]], "relaxed_in": "r²SCAN", "starting_structure": "a calculated one from the Alexandria database"}, "ground_state": {"method": "r²SCAN", "program": "dft", "energy_above_hull_meV_per_atom": 31, "magnetic_order": "ferrimagnetic"}, "notes_on_the_results": {"notes": ["At Zn1, a coarser mesh of k-points changes the gradient by 6%.", "At Hf1, Hf2 and Fe, a coarser mesh of k-points may change the gradient by up to a quarter, or by 0.04 × 10²¹ V/m² where it is small."]}, "run_times": {"this_property": ["r²SCAN single point with electric field gradients, 2 runs (12 atoms, spin-polarised): 61 s (432 k-points) and 2.0 min (900 k-points) on 16 vCPUs (AMD EPYC)."]}}